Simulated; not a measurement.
{"formula": "HfAuGa2", "space_group": "P4/mmm", "property": "relaxed structure and formation energy", "method": {"name": "r²SCAN", "program": "our DFT code", "known_error": "On alloys and other crystals with few anions or none in our tests, it missed measured formation enthalpies by 0.05 eV per atom and volumes by 1.5% on average. Its competing phases and elements may have used any of our builds. Put on one zero, their energies agreed within 0.13 meV per atom in nine of ten, but about one magnetic run in fifty ended in another state."}, "notes": ["A learned potential took the relaxation's first steps, and DFT finished it. No distortion of lower symmetry was looked for, except any that an order of spins or orbitals brings, so the crystal may be unstable against one.", "The values with spin–orbit coupling rest on a further run, with no atom moved. All the others leave it out. In our tests on six compounds, our DFT code and VASP differed by 0.01 eV per atom on average in the coupling's effect on the formation energy.", "In our tests the cohesive energies of 22 transition metals missed by 0.4 eV per atom on average, and a compound carries its elements' errors in proportion.", "The states at the Fermi level are averaged over about 0.1 eV.", "The formation energy is relative to hcp Hf, fcc Au and α-Ga.", "Our list of phases has no other structure of this formula, so none was compared."], "structure": {"cell": {"a": 4.163, "c": 3.956}, "sites": [["Hf", "1a", 0, 0, 0], ["Au", "1c", 0.5, 0.5, 0], ["Ga", "2e", 0, 0.5, 0.5]], "relaxed_in": "r²SCAN", "before_relaxation": {"source": "a calculated one from the Open Quantum Materials Database", "space_group": "P4/mmm", "cell": {"a": 4.198, "c": 3.988}, "sites": [["Hf", "1a", 0, 0, 0], ["Au", "1c", 0.5, 0.5, 0], ["Ga", "2e", 0, 0.5, 0.5]]}}, "values": {"formation_energy_eV_per_atom": -0.456, "energy_above_hull_meV_per_atom": 19, "cohesive_energy_eV_per_atom": 4.32, "band_gap_eV": 0.0, "states_at_fermi_level_per_eV_per_atom": 0.32, "unenhanced_sommerfeld_coefficient_mJ_per_K2_per_mol_of_atoms": 0.75, "density_g_per_cm3": 12.47, "volume_Å3_per_atom": 17.14, "magnetic_order": "none", "formation_energy_with_spin_orbit_eV_per_atom": -0.466, "band_gap_with_spin_orbit_eV": 0.0, "states_at_fermi_level_with_spin_orbit_per_eV_per_atom": 0.32, "dimensions_of_bonding": 3, "is_polar": false, "nearest_neighbours_Å": {"Au–Ga": 2.87, "Hf–Ga": 2.87}, "neighbours": {"Hf": "8 Ga at 2.87 Å and 4 Au at 2.94 Å [cuboctahedron]", "Au": "8 Ga at 2.87 Å and 4 Hf at 2.94 Å [cuboctahedron]", "Ga": "4 Hf at 2.87 Å, 4 Au at 2.87 Å and 4 Ga at 2.94 Å [cuboctahedron]"}, "shortest_distances_of_other_pairs_Å": {"Hf–Hf": 3.96, "Au–Au": 3.96}, "lowest_mixture_of_other_formulas": [{"formula": "HfAuGa", "space_group": "P6_3mc", "share_of_atoms": 0.562, "formation_energy_eV_per_atom": -0.586, "structure_is_from": "our own calculations"}, {"formula": "HfGa3", "space_group": "I4/mmm", "share_of_atoms": 0.25, "formation_energy_eV_per_atom": -0.412, "structure_is_from": "the Materials Project"}, {"formula": "AuGa2", "space_group": "Fm-3m", "share_of_atoms": 0.188, "formation_energy_eV_per_atom": -0.225, "structure_is_from": "the Materials Project"}], "energy_above_that_mixture_meV_per_atom": 19}, "notes_on_the_results": {"notes": ["The hull is built from a list of measured and predicted phases of these elements, in the same method. Most of those were relaxed by a learned potential and then loosely by DFT, which in a few left the potential's cell as it was. Where a further search of such a phase's structure and magnetic order ended lower and lowers the hull, that result counts.", "The relaxed crystal is itself among the listed phases, one from OQMD.", "No lower state came from starting with parallel or opposed spins."]}, "run_times": {"relaxation_and_ground_state": ["The learned potential PET-MAD, first guess at the structure, which DFT may not use (4 atoms): 12 s on 4 vCPUs (Intel Xeon).", "Our DFT code, r²SCAN single point, 9 runs: from 5 s (4 atoms, 128 k-points, spin-polarised) to 15 s (8 atoms, 216 k-points, spin-polarised, light settings) on 4 vCPUs (AMD EPYC), summing to 86 s.", "Our DFT code, r²SCAN relaxation (4 atoms, 588 k-points, 5 steps): 12 s on 4 vCPUs (AMD EPYC).", "Our DFT code, r²SCAN relaxation (4 atoms, 3,168 k-points, 5 steps): 13 s on 16 vCPUs (AMD EPYC).", "Our DFT code, r²SCAN single point with band energies (4 atoms, 640 k-points, bands at 283 k-points): 10 s on 4 vCPUs (AMD EPYC).", "Our DFT code, r²SCAN single point with density of states (4 atoms, 2,000 k-points): 18 s on 4 vCPUs (AMD EPYC).", "Our DFT code, r²SCAN+SOC single point with density of states (4 atoms, 2,000 k-points): 19 s on 16 vCPUs (AMD EPYC).", "Together these used 18 vCPU-minutes."]}}